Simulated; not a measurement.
{"formula": "K2NaV3F12", "space_group": "R-3", "property": "relaxed structure and formation energy", "method": {"name": "r²SCAN+U (U = 1 eV on V)", "program": "dft", "known_error": "On oxides and halides with a U in our tests, it missed measured formation enthalpies by 0.03 eV per atom and volumes by 1% on average. Its competing phases and elements may have used any of our builds. Put on one zero, their energies agreed within 0.13 meV per atom in nine of ten, but about one magnetic run in fifty ended in another state."}, "notes": ["A learned potential took the relaxation's first steps, and DFT finished it. No distortion of lower symmetry was looked for, except any that an order of spins or orbitals brings, so the crystal may be unstable against one.", "The hull is built from a list of measured and predicted phases of these elements, in the same method. Most of those were relaxed by a learned potential and then loosely by DFT, which in a few left the potential's cell as it was.", "The energies of the metals with a U, and of O₂, F₂ and Cl₂, each have a shift that is fitted to measured formation enthalpies.", "In our tests on fluorides of Cr and Co, the method favoured the metal's higher valence by about 0.2 eV per metal atom, which bears on the energy above the hull.", "A label such as F1 counts that element's sites, in the structure's order.", "The formation energy is relative to bcc K, bcc Na, V's fitted energy and F₂'s fitted energy.", "Our list of phases has no other structure of this formula, so none was compared.", "In our tests on five chlorides and bromides, the gap in r²SCAN with a U was up to 1.5 eV too narrow. We have tested no fluoride, whose gap may be several eV too narrow.", "r²SCAN+U can choose the wrong magnetic order, or give one to a crystal that really has none.", "With a U, an order of the d orbitals can distort a crystal far more than it really does."], "caution": "Some of these results are doubtful; see the notes after them.", "values": {"formation_energy_eV_per_atom": -3.173, "energy_above_hull_meV_per_atom": 32, "band_gap_eV": 1.74, "gap_is_direct": false, "least_direct_gap_eV": 1.75, "density_g_per_cm3": 2.91, "volume_Å3_per_atom": 15.27, "magnetic_order": "ferromagnetic", "kind_of_order_is_decided_in_this_method": false, "net_moment_μB_per_formula_unit": 6.0, "dimensions_of_bonding": 3, "is_polar": false, "nearest_neighbours_Å": {"V–F": 1.88, "Na–F": 2.4, "K–F": 2.67}, "neighbours": {"K": "9 F (3 at 2.67, 3 at 3.38 and 3 at 3.45 Å) [6 more F at 3.73 to 3.74 Å]", "Na": "6 F at 2.40 Å", "V": "6 F (2 at 1.88, 2 at 1.93 and 2 at 1.99 Å) [VF₆ octahedron, angles 84 to 96°]", "F1": "1 V at 1.88 Å, 1 Na at 2.40 Å and 1 K at 2.67 Å", "F2": "2 V at 1.93 and 1.99 Å (144° apart) and 2 K at 3.38 and 3.45 Å"}, "shortest_distances_of_other_pairs_Å": {"Na–V": 3.58, "V–V": 3.73}, "lowest_mixture_of_other_formulas": [{"formula": "KVF4", "space_group": "Pnma", "share_of_atoms": 0.667, "formation_energy_eV_per_atom": -3.221, "structure_is_from": "the Materials Project"}, {"formula": "NaVF4", "space_group": "P2_1/c", "share_of_atoms": 0.333, "formation_energy_eV_per_atom": -3.175}], "energy_above_that_mixture_meV_per_atom": 32}, "structure": {"cell": {"a": 7.451, "c": 17.148}, "sites": [["K", "6c", 0, 0, 0.3725], ["Na", "3a", 0, 0, 0], ["V", "9d", 0.5, 0, 0.5], ["F", "18f", 0.0071, 0.5027, 0.3902], ["F", "18f", 0.0734, 0.5412, 0.8298]], "relaxed_in": "r²SCAN+U (U = 1 eV on V)", "before_relaxation": {"source": "a calculated one from the Alexandria database", "space_group": "R-3m", "cell": {"a": 7.599, "c": 17.504}, "sites": [["K", "6c", 0, 0, 0.3685], ["Na", "3a", 0, 0, 0], ["V", "9d", 0.5, 0, 0.5], ["F", "18h", 0.1296, 0.8704, 0.1641], ["F", "18h", 0.164, 0.836, 0.7236]]}}, "notes_on_the_results": {"notes": ["The crystal's structure is within 0.1 Å of space group R-3m.", "The crystal's relaxation began in space group R-3m with 18 atoms in the primitive cell, and didn't keep that symmetry.", "Through its 6 F, Na shares corners with 6 V. Through its 6 F, V shares corners with 2 Na and 4 V (V–F–V 144°). That count leaves out K.", "The magnetic order is undecided, since the lowest states are too close to rank with confidence.", "Occupations of the d shells' natural orbitals, out of 1 for each spin, with U = 1 eV on V: V, majority 0.99 × 2, 0.24, 0.17, 0.14 and minority 0.20, 0.15, 0.10, 0.08, 0.06.", "The electrons with a U may settle in several states, and this is the lowest that a search found in this cell. The orbitals with a U have less symmetry than the starting structure, and the atoms were free to follow.", "The band gap is indirect, from Γ to the zone-boundary point k = (0, 0, 1.5). Both edges of the gap belong to the majority spin. The least direct gap within one spin lies at Γ. Here k is in the reciprocal axes of the conventional cell."]}, "run_times": {"relaxation_and_ground_state": ["The learned potential PET-OMat, first guess at the structure, which DFT may not use (18 atoms): 8 s on 4 vCPUs (AMD EPYC).", "r²SCAN+U single point, 11 runs (18 atoms): from 7 s (3×3×3 k-mesh, light settings) to 18 s (3×3×3 k-mesh, spin-polarised, light settings) on 4 vCPUs (Intel Xeon), summing to 2.5 min.", "r²SCAN+U single point, 6 runs (16 k-points, spin-polarised, light settings): from 10 s (36 atoms) to 58 s (72 atoms) on 16 vCPUs (Intel Xeon), summing to 3.0 min.", "r²SCAN+U search for the lowest filling of the orbitals, 3 runs (18 atoms, 2×2×2 k-mesh, spin-polarised, light settings): 20 s to 1.9 min each on 4 vCPUs (Intel Xeon), summing to 3.5 min.", "r²SCAN+U relaxation, 7 runs (spin-polarised): from 9 s (18 atoms, 50 k-points, 2 steps) to 11 min (72 atoms, 64 k-points, 8 steps) on 16 vCPUs, summing to 14 min.", "r²SCAN+U single point with band energies, 2 runs (18 atoms, 256 k-points, spin-polarised): 24 s (bands at 40 k-points) and 24 s (bands at 6 k-points) on 16 vCPUs (Intel Xeon).", "Together these used 5.3 vCPU-hours."]}}